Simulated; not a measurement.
{"formula": "Ba2SrF8", "space_group": "C2/m", "property": "Bader charges", "method": {"name": "r²SCAN, with Bader's analysis of the density", "program": "our DFT code", "known_error": "In our tests on over 100 crystals, our DFT code's and VASP's mean charges of an element differed by 0.01 e in the median, and by about 0.3 e at most, in perchlorates, where our DFT code's match a calculation with all the electrons."}, "notes": ["Sites are numbered by element in the order of the structure's list, and are given only where an element's atoms differ by 0.05 e or more.", "A Bader charge is not an oxidation state: in a salt it's usually smaller, and in an alloy it also counts how the atoms share the space.", "Our own script averages the atoms' charges, and gives any maximum of the density on a bond between two like atoms of a non-metal or metalloid to those atoms.", "The remaining notes are on the crystal's structure and ground state.", "Where the moments lie on non-metals, the gap in r²SCAN can be far narrower than a hybrid functional's.", "r²SCAN can choose the wrong magnetic order, or give one to a crystal that really has none."], "caution": "The crystal's structure or ground state is in some doubt; see the notes after the results.", "structure": {"cell": {"a": 13.458, "b": 4.459, "c": 6.222, "beta": 112.68}, "sites": [["Ba", "4i", 0.3196, 0, 0.3222], ["Sr", "2a", 0, 0, 0], ["F", "4i", 0.1468, 0, 0.4189], ["F", "4i", 0.159, 0, 0.9004], ["F", "4i", 0.3553, 0, 0.8248], ["F", "4i", 0.4874, 0, 0.7543]], "relaxed_in": "r²SCAN", "starting_structure": "a calculated one from the Alexandria database"}, "values": {"mean_charges_e": {"Ba": 1.73, "Sr": 1.75, "F": -0.65}, "charges_of_unlike_sites_e": {"F1": -0.84, "F2": -0.83, "F3": -0.4, "F4": -0.54}, "mean_basin_volumes_Å3": {"Ba": 22.6, "Sr": 16.1, "F": 13.7}}, "ground_state": {"method": "r²SCAN", "program": "our DFT code", "energy_above_hull_meV_per_atom": 33, "magnetic_order": "antiferromagnetic", "kind_of_order_is_decided_in_this_method": false}, "notes_on_the_results": {"notes": ["The remaining notes are on the crystal's structure and ground state.", "The crystal's relaxation began in space group Immm with 11 atoms in the primitive cell, and didn't keep that symmetry.", "The magnetic order is undecided, since the lowest states are too close to rank with confidence.", "The gap depends on the order: in r²SCAN and on the same k-points, another state, with a net moment of 2.0 μB per formula unit, has a gap that is 0.07 eV narrower."]}, "run_times": {"this_property": ["Our DFT code, r²SCAN single point with Bader charges (22 atoms, 288 k-points, spin-polarised): 43 s on 16 vCPUs (AMD EPYC)."]}}